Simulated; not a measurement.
{"formula": "Na2MnGe2Se6", "space_group": "I4/mcm", "property": "relaxed structure and ground state", "method": {"name": "SCAN", "program": "VASP 6.6.1", "in_general": "The crystal is relaxed with density functional theory in VASP, a plane-wave PAW code, using SCAN, a meta-GGA functional, with spin. DFT starts from a learned potential's guess (PET-MAD or PET-OMat) where that lies near the starting structure, and from the starting structure too where the guess goes far. A few collinear magnetic orders are tried wherever a moment survives, and the relaxation keeps the starting symmetry unless such an order lowers it. All this is at 0 K, for perfectly ordered crystals, without zero-point energy, spin–orbit coupling, a Hubbard U or long-range dispersion forces. VASP gives the energies, forces and stresses, and our own optimiser moves the atoms and the cell, with the stress corrected for the finite cutoff."}, "structure": {"cell": {"a": 7.821, "c": 19.043}, "sites": [["Na", "8f", 0, 0, 0.1171], ["Mn", "4b", 0, 0.5, 0.25], ["Ge", "8g", 0, 0.5, 0.0845], ["Se", "8h", 0.1623, 0.6623, 0], ["Se", "16l", 0.1695, 0.6695, 0.341]], "relaxed_in": "SCAN", "starting_structure": "a measured one from the Crystallography Open Database", "before_relaxation": {"space_group": "I4/mcm", "cell": {"a": 7.772, "c": 19.077}, "sites": [["Na", "8f", 0, 0, 0.113], ["Mn", "4b", 0, 0.5, 0.25], ["Ge", "8g", 0, 0.5, 0.0842], ["Se", "8h", 0.1624, 0.6624, 0], ["Se", "16l", 0.1705, 0.6705, 0.3423]]}}, "values": {"volume_Å3_per_atom": 26.47, "density_g_per_cm3": 4.11, "formation_energy_eV_per_atom": -0.71, "band_gap_eV": 1.5, "least_direct_gap_eV": 1.64, "magnetic_order": "antiferromagnetic", "net_spin_moment_μB_per_formula_unit": 0.0, "largest_atomic_spin_moment_μB": 4.3}, "measured": ["Measured at 153 K: a = 7.772 Å and c = 19.077 Å (Zhou et al., Journal of Materials Chemistry C, 2016; COD 7235124). The relaxed volume is 1.1% larger. In the measured cell, the relaxed fractional coordinates put every atom within 0.08 Å of its measured place."], "notes_on_the_results": {"notes": ["Relaxed Na₂MnGe₂Se₆: space group I4/mcm, 22 atoms in the primitive cell, 26.47 Å³ per atom, 4.11 g/cm³", "Neighbours: Na has 8 Se (4 at 3.01 and 4 at 3.68 Å). Mn has 4 Se at 2.55 Å [MnSe₄ tetrahedron, angles 94 to 117°]. Ge has 4 Se (2 at 2.35 and 2 at 2.41 Å) [GeSe₄ tetrahedron, angles 96 to 114°]. Se1 has 2 Ge at 2.41 Å (84° apart) and 4 Na at 3.68 Å. Se2 has 1 Ge at 2.35 Å, 1 Mn at 2.55 Å (Ge–Se–Mn 80°) and 2 Na at 3.01 Å. The shortest Mn–Ge distance is 3.15 Å, Ge–Ge 3.22 Å and Na–Ge 3.96 Å.", "DFT ends in this structure both from the starting structure and from a learned potential's guess.", "Formation energy: −0.710 eV per atom, from bcc Na (space group Im-3m), antiferromagnetic δ-Mn (space group Im-3m, not its usual form), Ge (space group Fd-3m) and trigonal Se (space group P3_121).", "Magnetism: antiferromagnetic, with no net moment. Spins are opposed in all of the Mn–Mn pairs at 5.53 Å and in none at 7.82 Å. The spins form alternating (101) layers, 3.6 Å apart. The moments within atomic spheres, whose radii are about 0.4 of each atom's shortest bond and so grow with it, are Mn ±4.30 μB.", "No state is clearly lower than this one, of those found from seven collinear starts. On the structure relaxed from parallel spins, rougher runs with fewer k-points give the states these energies in meV per Mn, by the share of Mn–Mn pairs that are opposed: all at 5.53 Å and none at 9.52 Å, −7.4; half at 5.53 Å and half at 9.52 Å, −5.9; none at 5.53 Å and all at 9.52 Å, −5.9; this order (all at 5.53 Å and all at 9.52 Å), −4.0; parallel, 0. With the full k-points, and relaxed only where that promised a gain, this state lies 3.3 meV per Mn below parallel spins. Relaxing this order promised next to no gain, so its structure is the one to which the parallel start relaxed. The list leaves out further states, from −2.5 up.", "Band gap (SCAN): 1.50 eV, indirect, from a point near k = (0.19, 0.19, 0) to the zone-boundary point k = (0, 0, 1). The least direct gap is 1.64 eV, at the zone-boundary point k = (0.5, 0.5, 0). Here k is in the reciprocal axes of the conventional cell."]}, "run_times": {"this_calculation": ["VASP, SCAN single point, 14 runs (spin-polarised): from 4.9 min (22 atoms, 9 k-points, light settings) to 48 min (44 atoms, 16 k-points, light settings) on 16 vCPUs, summing to 4.0 h.", "The learned potential PET-OMat, finite-difference Hessian to precondition DFT's relaxation, 2 runs (22 atoms): 7 to 8 s each on 4 vCPUs (AMD EPYC).", "VASP, SCAN relaxation, 2 runs (22 atoms, 9 k-points, spin-polarised): 25 min (4 steps) and 26 min (3 steps) on 16 vCPUs (Intel Xeon).", "VASP, SCAN single point with band energies (22 atoms, 32 k-points, bands at 67 k-points, spin-polarised): 37 min on 16 vCPUs (Intel Xeon).", "Together these used 88 vCPU-hours."]}}